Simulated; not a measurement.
{"step": "CH2CHCH2* + O* → CH2CHCH* + OH*", "face": "Ni(111)", "about": "Part of a network of reactions for the thermal atomic layer deposition of Ni on itself. The slab was cut from the crystal at rev-vdW-DF2's lattice (a = 3.497 Å), and is 6.1 Å thick, with its lowest 50% of atoms held. It's a magnet in rev-vdW-DF2, with up to 0.7 μB on an atom, and the learned potentials that proposed its structures take no spin. In rev-vdW-DF2's tests of this slab with Cl, CO and an adatom, a finer k-mesh than the energies' moved an energy of adsorption by up to 0.01 eV (0.8%), a wider cell (where the site was the same) by 0.007 eV (0.4%), and more held layers by 0.01 eV (0.6%), where the percentages are of those energies' mean size. r²SCAN+rVV10 makes the clean slab a stronger magnet than rev-vdW-DF2 does (0.81 μB an atom against 0.65), and can stand apart on it: counted from CH₄ and H₂, it puts a C atom 0.48 eV higher, against at most 0.13 on the pure metals without spin.", "method": "Plane-wave PAW DFT in our DFT code. rev-vdW-DF2 made the structures and vibrations, from starts that learned potentials proposed, and r²SCAN+rVV10, optB88-vdW and RPBE are single points on those structures. optB88-vdW is close kin to rev-vdW-DF2, so their agreement shows little, and RPBE has no dispersion, so it binds large fragments too weakly. A star marks what is adsorbed. Each fragment is alone in its cell on a clean face, where a film that grows is crowded and rough. Energies are electronic, with no zero-point energy unless they say so. The slab is Ni64, with its lowest 32 atoms held, in a cell of 0.85 nm² by 22.5 Å, with a dipole correction. Its k-mesh is 2×2 shifted for structures and 3×3 shifted for energies, which are extrapolated from a Gaussian smearing of 0.2 eV. Each energy had a search for lower electronic states. rev-vdW-DF2's also tested for a magnet, and the other methods have spin only where it found one. Wavenumbers are with the slab held still, so by the reduced mass the stretch of a bond to one of its atoms is too low, by up to about half where that atom is much the lighter. Reactants and products are each at their lowest found, and apart, from runs that aren't among those timed here. Atoms count as bonded within 1.22 times the sum of their covalent radii plus 0.1 Å, and hollows of different stacking aren't told apart.", "search": "The learned potential PET-MAD began 18 scans and 40 guesses with the bonds half made, and refined the lowest, which it also tried at 24 other places. Another learned potential climbed from 32 copies of the lowest tops. DFT tried 3 of the lowest paths, and a lower one may exist. Moves between sites and conformers are taken to be faster than the step. One calculator jumped between all these structures, which is the likely cause of any warning on its trajectory's energy.", "known_errors": ["Against 15 barriers of small molecules on Ru, Rh, Ir and NiAl, derived from measurements (three are those of functionals that match molecular beams, one of them RPBE), the mean absolute error was 0.41 eV (46% of the mean size) in rev-vdW-DF2, 0.50 (55%) in r²SCAN+rVV10, 0.35 (39%) in optB88-vdW and 0.16 (18%) in RPBE. On average rev-vdW-DF2 put the 7 from the gas 0.56 eV (77%) too low, the 5 splittings on the surface 0.29 eV (31%) too low and the 3 recombinations 0.28 eV (22%) too high. In rev-vdW-DF2, 29 differences between them of over 0.2 eV (0.87 on average) were 58% off, and 86% had the right sign. So rev-vdW-DF2 missed our pass mark (0.2 eV and 25%, with differences under 50% off and 85% right in sign). RPBE met it. Trends between faces are barely tested. No measured case had a halogen, a precursor or a large ligand, or was on Mo or a silicide.", "A random 162 steps were searched again on PET-MAD alone, about three times as hard and from another seed. In rev-vdW-DF2 its top was over 0.1 eV lower (about 14% of a typical barrier) in 24, and that much higher in 11. Only 10 of the lower ones were converged saddles that lead to the products, and those were at most 0.5 eV lower.", "As a test of the program alone, VASP made r²SCAN+rVV10 single points on the same structures for 1099 steps of smaller fragments without spin. Its barriers differed from our DFT code's by a mean 0.004 eV (0.6% of their mean size), and by at most 0.03."], "outcome": "The top is a saddle that was converged on DFT's forces, with a negative curvature along its mode. DFT relaxations from its two sides gave the structures before and after it. Those could stop at 0.05 eV/Å, so either may be a shelf and no true minimum.", "top_above_the_reactants_eV": {"rev-vdW-DF2": 1.23, "r²SCAN+rVV10": 1.14, "optB88-vdW": 1.28, "RPBE": 1.26, "range": "0.14 eV, 11% of their mean size (0.14 eV without RPBE)"}, "reaction_energy_eV": {"rev-vdW-DF2": 0.22, "r²SCAN+rVV10": 0.05, "optB88-vdW": 0.23, "RPBE": 0.25, "range": "0.20 eV, 107% of their mean size (0.18 eV without RPBE)", "signs": "agree"}, "rates": {"about": "By transition-state theory, at kT/h over the highest in free energy of the top and the two sides, with no tunnelling, diffusion or count of equivalent paths. Where two fragments meet, a constant is per site, and is to be multiplied by both coverages. The adsorbate's atoms vibrate harmonically on a rigid slab, with imaginary modes and those under 50 cm⁻¹ raised to that, which understates the entropy of what is loosely bound.", "°C": [200, 300, 400], "forward": {"rev-vdW-DF2_zero_point_change_to_the_top_eV": -0.14, "rev-vdW-DF2_prefactor_over_the_top_at_300_°C_per_s": "5.8e+12", "log10_rate_constant_per_s": {"rev-vdW-DF2": [1.1, 3.2, 4.7], "r²SCAN+rVV10": [2.0, 3.9, 5.3], "optB88-vdW": [0.6, 2.7, 4.3], "RPBE": [0.7, 2.9, 4.4], "range": [1.4, 1.2, 1.0], "range_without_RPBE": [1.4, 1.2, 1.0]}}, "backward": {"rev-vdW-DF2_zero_point_change_to_the_top_eV": -0.12, "rev-vdW-DF2_prefactor_over_the_top_at_300_°C_per_s": "6.1e+12", "log10_rate_constant_per_s": {"rev-vdW-DF2": [3.3, 4.9, 6.1], "r²SCAN+rVV10": [2.4, 4.2, 5.5], "optB88-vdW": [2.8, 4.6, 5.8], "RPBE": [3.2, 4.9, 6.1], "range": [0.9, 0.7, 0.6], "range_without_RPBE": [0.9, 0.7, 0.6]}}}, "in_rev-vdW-DF2": {"apart": {"CH2CHCH2*": "C to 3 Ni (×2); C to 1 Ni", "O*": "O to 3 Ni", "CH2CHCH*": "C to 3 Ni (×2); C to 1 Ni; H to 1 Ni", "OH*": "O to 3 Ni"}, "along_the_path": {"before": {"eV_against_the_top_on_the_structures_mesh": -1.12, "parting_C6–H7_Å": 1.09, "forming_H7–O9_Å": 2.57, "bonded": "C to 2 Ni; C to 1 Ni (×2); O to 3 Ni"}, "top": {"eV_against_the_top_on_the_structures_mesh": 0.0, "parting_C6–H7_Å": 1.44, "forming_H7–O9_Å": 1.28, "bonded": "C to 3 Ni (×2); C to 1 Ni; H to 1 Ni; O to 3 Ni"}, "after": {"eV_against_the_top_on_the_structures_mesh": -0.7, "parting_C6–H7_Å": 2.59, "forming_H7–O9_Å": 0.98, "bonded": "C to 2 Ni; H to 1 Ni; C to 1 Ni; C to 3 Ni; O to 2 Ni"}}, "at_the_top": {"bonds_to_the_slab_Å": {"C1–Ni(s)": [2.12, 2.2, 2.32], "C4–Ni(s)": [2.0], "C6–Ni(s)": [2.05, 2.12, 2.15], "H7–Ni(s)": [1.77], "O9–Ni(s)": [1.88, 1.88, 2.12]}, "own_bonds_Å": {"C1–H2": 1.14, "C1–H3": 1.1, "C1–C4": 1.45, "C4–H5": 1.1, "C4–C6": 1.43, "C6–H8": 1.12}, "bader_charge_e": -1.16, "bader_charges_e": {"C1": -0.25, "H2": 0.04, "H3": 0.06, "C4": -0.08, "H5": 0.05, "C6": -0.44, "H7": 0.38, "H8": 0.04, "O9": -0.94}, "work_function_eV": {"clean": 5.33, "with_it": 4.69}, "d_band_centre_of_the_bonded_atoms_when_clean_eV": -1.46, "moment_of_the_cell_μB": {"clean": 41.45, "with_it": 40.75}, "largest_move_of_a_slab_atom_Å": 0.11, "wavenumbers_cm-1": "1570i 126 175 224 294 317 355 390 447 486 516 622 704 854 942 975 1007 1119 1137 1209 1320 1349 1387 2574 2749 2943 3022", "structure_Å": "C1 0.00 0.00 1.72; H2 -0.96 0.58 1.86; H3 -0.09 -0.96 2.26; C4 1.19 0.77 2.02; H5 1.95 0.32 2.67; C6 1.36 2.12 1.57; H7 0.52 3.28 1.71; H8 2.25 2.64 2.02; O9 0.20 4.46 1.35; Ni(s) 0.17 -1.45 0.08; Ni(s) -1.10 0.65 0.03; Ni(s) 1.48 0.65 0.05; Ni(s) 0.16 2.79 0.04; Ni(s) 2.70 2.82 0.04; Ni(s) -1.10 4.98 0.10; Ni(s) 1.45 5.03 0.07"}}, "run_times": ["a search for a fragment's poses with the learned potential PET-MAD (72 atoms): 716 s on 16 vCPUs (Intel Xeon).", "a search for a step's saddles with the learned potential PET-MAD (73 atoms): 1,684 s on 16 vCPUs (AMD EPYC).", "rev-vdW-DF2 search for a saddle and its ends in our DFT code, with the learned potential PET-MAD choosing the steps (73 atoms): 1,006 s on 16 vCPUs (AMD EPYC).", "rev-vdW-DF2 relaxation of a slab in our DFT code (64 atoms): 78 s on 16 vCPUs (AMD EPYC).", "rev-vdW-DF2 single point on a slab in our DFT code, with a search for lower electronic states, 3 runs (64 to 73 atoms): 145 to 204 s each on 16 vCPUs (AMD EPYC, Intel Xeon).", "r²SCAN+rVV10 single point on a slab in our DFT code, with a search for lower electronic states, 2 runs (64 to 73 atoms): 501 to 550 s each on 16 vCPUs (Intel Xeon).", "optB88-vdW single point on a slab in our DFT code, with a search for lower electronic states, 2 runs (64 to 73 atoms): 158 to 301 s each on 16 vCPUs (AMD EPYC, Intel Xeon).", "RPBE single point on a slab in our DFT code, with a search for lower electronic states, 2 runs (64 to 73 atoms): 133 to 316 s each on 16 vCPUs (AMD EPYC, Intel Xeon).", "searches for saddles and their ends with a learned potential, and not DFT (73 atoms): 16 s on one shared H100.", "rev-vdW-DF2 force constants of an adsorbate by finite differences in our DFT code, 2 runs (73 atoms): 1,759 to 1,873 s each on 16 vCPUs (Intel Xeon)."]}